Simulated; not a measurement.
{"material": "amorphous SiO₂/largely crystalline HfO₂ with an oxide layer of 50% La and 50% Na", "family": "dipole layers between amorphous silica and largely crystalline hafnia", "design": {"dopant": "Na", "codopant": "La", "share": 50}, "added_cations_1e14_per_cm2": {"La": 3.63, "Na": 3.63}, "method": "Learned potentials made this structure. NEP89 quenched the two films, and PET-MAD relaxed them, and then, with every mass set to 25 u, melted the middle of the stack at 5000 K, held it at 3200 K for 4.5 ps, cooled it to 1400 K in 9 ps and then to 100 K, and relaxed it. r²SCAN at 500 eV (PAW, Γ point, dipole correction) then relaxed it for up to 12 steps, towards 0.12 eV/Å. Atoms tagged 0 stayed where the potentials put them, and those tagged 2 moved as one body. The undoped stacks' and crystalline oxides' values were calculated beforehand in the DFT code, with the same PAW files. A threshold shift is the vacuum step of a blank, which is the same stack with a layer of HfO₂, less this stack's.", "check_against_measurements": "This method missed its check: for six elements, differences between mean shifts were 0.32 V off, where 0.25 was allowed and predicting no change gives 0.44. That supports a large change's direction, and not its size. The other quantities are unchecked. No measured shift was compared for Na.", "limits": "There is no silicon channel, gate metal or fixed charge, and the layer was put at the interface by hand. The potentials have no explicit long-range electrostatics. PET-MAD's energies favour large dipoles more than r²SCAN's do, so it probably exaggerates differences between layers. The slab's free faces can set its gap. The melt's height is fixed by an assumed volume for each oxide, which the added thickness mostly repeats.", "note": "This is one small glass. Its step scatters from glass to glass by 0.6 to 1.2 V, depending on the layer, so only the mean of many is a prediction. A state's shares are as the DFT code divides it among the atoms, and another division would give other shares.", "zero_of_the_shifts": "The blank only adds HfO₂ to HfO₂, which should shift nothing, yet its vacuum step lies 0.26 ± 0.05 V from that of the stack with no layer, for an unknown cause. So the zero of these shifts is unsure by about that much, and those from the blank were mostly more negative than the measured ones.", "threshold_shift_of_all_cells_V": {"mean": -1.167, "standard_error": 0.083, "cells": 125, "mean_from_the_stack_with_no_layer": -0.897}, "r2SCAN": {"vacuum_step_hafnia_less_silica_eV": -1.326, "slab_gap_eV": 3.569, "highest_filled_state_shares": {"O": 0.94, "Si": 0.01, "Hf": 0.03, "Na": 0.01, "La": 0.01}, "lowest_empty_state_shares": {"O": 0.4, "Si": 0.0, "Hf": 0.6, "Na": 0.0, "La": 0.0}, "threshold_shift_V": -0.314, "largest_force_left_eV_per_angstrom": 0.063, "dopants": {"La": {"effective_coordination_number": 5.15, "oxygen_bond_angstrom": 2.401, "share_of_its_oxygens_on_Si": 0.53, "share_of_its_oxygens_on_Hf": 0.53}, "Na": {"effective_coordination_number": 3.84, "oxygen_bond_angstrom": 2.383, "share_of_its_oxygens_on_Si": 0.4, "share_of_its_oxygens_on_Hf": 0.67}}, "Si_O_Si_bridges": 43, "oxygens_on_one_Si": 10, "O_O_bonds": 0}, "HSE06_on_that_structure": {"vacuum_step_hafnia_less_silica_eV": -1.465, "slab_gap_eV": 4.562}, "structure_from_the_learned_potentials": {"cell_angstrom": [10.5, 10.5, 29.0], "elements": "O O Si O Si O Si O O O O Si O Si O O Si O O O O O O Si O O O O Si O O O Si Si Si O O Si O O Si O Si O O Si Si O O Si O Si Si O Si Si O O O O O O O O O O O Si O O Si Si O O Hf Hf O O O Hf Hf O O O O Hf Hf O Hf O Hf Hf O O O O O O O Hf Hf O O O O O O O O O Hf Hf O O O Hf Hf O O Hf O Hf O O O O Hf O Hf Hf O Hf Hf O O O O O Hf O Hf O O O O Na Na O O La O O O Na O O La La Na La", "tags": "0000110011101101010100000011000010000101101100111010111101000110010010101112212211121221222121112122111121111221121212222122211122211222121212211111111111111111", "positions_angstrom": [[2.664, 7.051, 7.564], [5.564, 3.476, 8.036], [6.219, 0.589, 7.066], [2.446, 10.055, 8.976], [4.231, 3.846, 12.005], [5.732, 1.219, 10.55], [6.163, 3.412, 6.535], [1.375, 8.033, 5.532], [5.266, 8.153, 14.4], [6.72, 6.759, 10.063], [0.142, 3.561, 12.542], [8.824, 4.387, 7.353], [4.983, 4.941, 12.83], [5.504, 1.22, 12.181], [7.292, 1.156, 8.178], [10.456, 7.411, 12.501], [5.41, 6.345, 6.042], [4.154, 7.325, 9.775], [6.736, 7.254, 5.733], [1.165, 8.022, 10.127], [0.376, 8.959, 7.783], [8.032, 5.595, 8.033], [9.531, 3.603, 8.594], [0.558, 3.048, 8.616], [3.46, 4.846, 8.614], [6.916, 9.828, 6.331], [4.472, 2.343, 12.641], [7.336, 9.261, 12.975], [0.179, 8.973, 6.185], [4.008, 6.889, 5.348], [3.392, 2.081, 8.636], [5.607, 4.732, 5.718], [1.122, 4.152, 11.421], [7.649, 8.38, 6.523], [3.836, 6.4, 8.492], [9.908, 4.815, 6.213], [5.872, 1.86, 6.069], [1.023, 1.114, 15.531], [5.21, 6.528, 7.64], [0.846, 5.589, 10.806], [8.039, 0.143, 12.398], [7.77, 8.082, 8.134], [5.6, 7.907, 10.279], [9.286, 6.946, 10.05], [9.162, 8.438, 5.886], [3.307, 0.58, 8.014], [8.01, 6.816, 9.091], [0.552, 6.833, 16.046], [8.101, 0.217, 10.75], [0.934, 4.253, 6.107], [2.608, 4.097, 12.064], [4.21, 3.451, 8.9], [6.848, 0.359, 9.709], [4.927, 10.32, 12.761], [0.98, 9.392, 9.255], [5.722, 8.934, 13.102], [0.987, 2.714, 5.486], [4.623, 3.642, 10.447], [1.383, 4.032, 7.637], [1.86, 5.415, 5.474], [4.829, 0.07, 7.762], [1.085, 3.035, 10.162], [0.283, 10.43, 10.254], [2.594, 0.757, 6.559], [7.766, 3.491, 6.554], [7.01, 1.356, 12.824], [0.278, 0.039, 5.678], [2.464, 6.873, 5.944], [5.318, 7.963, 11.866], [0.528, 1.597, 7.867], [0.147, 7.061, 10.949], [1.073, 1.298, 6.337], [2.312, 3.109, 19.102], [0.238, 10.244, 16.028], [9.265, 5.156, 19.468], [2.448, 8.71, 23.232], [0.978, 8.713, 21.838], [2.463, 0.105, 19.416], [8.949, 8.721, 21.631], [2.45, 1.708, 23.231], [8.709, 8.529, 19.553], [10.003, 3.343, 20.021], [7.626, 10.273, 19.482], [1.302, 10.461, 23.652], [10.182, 1.573, 18.1], [2.449, 5.206, 23.229], [10.366, 3.459, 22.116], [10.139, 10.416, 19.969], [7.703, 5.211, 23.216], [3.747, 6.958, 23.601], [5.112, 6.96, 22.126], [3.758, 1.708, 19.482], [3.746, 10.459, 23.606], [6.304, 5.152, 17.153], [2.385, 7.076, 19.603], [4.954, 10.495, 19.994], [8.949, 1.71, 21.634], [7.53, 4.115, 19.286], [0.981, 5.208, 21.833], [5.11, 10.46, 22.128], [5.862, 5.347, 19.157], [1.732, 0.89, 14.119], [4.812, 1.594, 17.82], [5.025, 6.975, 20.052], [3.695, 8.714, 21.645], [1.913, 1.396, 16.921], [10.123, 6.996, 19.991], [4.822, 3.625, 20.028], [5.03, 8.856, 17.953], [6.224, 8.711, 21.832], [5.113, 3.459, 22.125], [2.817, 5.094, 19.676], [0.922, 5.193, 18.703], [6.227, 1.708, 21.839], [4.019, 5.311, 18.21], [10.368, 6.96, 22.114], [3.636, 8.726, 19.385], [9.0, 6.963, 23.584], [6.556, 10.458, 23.65], [7.702, 8.711, 23.217], [8.952, 5.212, 21.63], [0.939, 7.183, 17.945], [1.302, 3.46, 23.652], [8.998, 10.463, 23.594], [3.698, 1.707, 21.645], [8.253, 6.871, 15.033], [0.881, 10.367, 18.121], [10.015, 8.665, 18.033], [7.704, 1.709, 23.221], [10.364, 10.463, 22.118], [3.747, 3.456, 23.601], [6.152, 0.082, 18.071], [8.833, 1.543, 19.514], [6.227, 5.211, 21.831], [6.557, 3.464, 23.646], [1.305, 6.957, 23.647], [7.698, 6.824, 19.046], [8.997, 3.462, 23.587], [0.846, 3.272, 17.642], [3.698, 5.206, 21.645], [7.64, 3.686, 17.05], [0.98, 1.711, 21.836], [6.558, 6.962, 23.645], [7.547, 1.812, 17.849], [9.445, 0.213, 13.134], [6.964, 5.126, 13.726], [3.861, 3.607, 16.588], [7.223, 9.715, 16.622], [9.459, 4.411, 17.45], [6.461, 7.578, 16.319], [10.446, 2.346, 15.556], [6.135, 9.351, 9.726], [1.66, 4.187, 16.157], [3.754, 6.718, 13.073], [2.178, 8.745, 17.775], [8.034, 3.701, 15.168], [9.844, 8.324, 14.622], [10.269, 4.599, 14.859], [8.592, 0.935, 15.765], [0.807, 1.127, 12.076]]}, "structure_after_r2SCAN": {"cell_angstrom": [10.5, 10.5, 29.0], "elements": "O O Si O Si O Si O O O O Si O Si O O Si O O O O O O Si O O O O Si O O O Si Si Si O O Si O O Si O Si O O Si Si O O Si O Si Si O Si Si O O O O O O O O O O O Si O O Si Si O O Hf Hf O O O Hf Hf O O O O Hf Hf O Hf O Hf Hf O O O O O O O Hf Hf O O O O O O O O O Hf Hf O O O Hf Hf O O Hf O Hf O O O O Hf O Hf Hf O Hf Hf O O O O O Hf O Hf O O O O Na Na O O La O O O Na O O La La Na La", "tags": "0000110011101101010100000011000010000101101100111010111101000110010010101112212211121221222121112122111121111221121212222122211122211222121212211111111111111111", "positions_angstrom": [[2.664, 7.051, 7.564], [5.564, 3.476, 8.036], [6.219, 0.589, 7.066], [2.446, 10.055, 8.976], [4.222, 3.926, 11.993], [5.682, 1.251, 10.507], [6.163, 3.412, 6.535], [1.375, 8.033, 5.532], [5.078, 8.214, 14.339], [6.697, 6.78, 10.07], [0.06, 3.75, 12.249], [8.824, 4.387, 7.353], [4.972, 5.005, 12.847], [5.416, 1.259, 12.136], [7.292, 1.156, 8.178], [10.532, 7.12, 12.448], [5.41, 6.345, 6.042], [4.124, 7.346, 9.745], [6.736, 7.254, 5.733], [1.115, 8.128, 10.171], [0.376, 8.959, 7.783], [8.032, 5.595, 8.033], [9.531, 3.603, 8.594], [0.558, 3.048, 8.616], [3.46, 4.846, 8.614], [6.916, 9.828, 6.331], [4.446, 2.425, 12.627], [7.172, 9.231, 12.905], [0.179, 8.973, 6.185], [4.008, 6.889, 5.348], [3.392, 2.081, 8.636], [5.607, 4.732, 5.718], [1.186, 4.248, 11.237], [7.649, 8.38, 6.523], [3.836, 6.4, 8.492], [9.908, 4.815, 6.213], [5.872, 1.86, 6.069], [1.302, 1.041, 15.017], [5.21, 6.528, 7.64], [0.955, 5.615, 10.46], [7.9, 0.102, 12.382], [7.77, 8.082, 8.134], [5.558, 7.922, 10.268], [9.268, 6.929, 10.044], [9.162, 8.438, 5.886], [3.307, 0.58, 8.014], [7.989, 6.816, 9.092], [0.67, 6.783, 15.603], [8.048, 0.23, 10.749], [0.934, 4.253, 6.107], [2.603, 4.246, 12.013], [4.21, 3.451, 8.9], [6.806, 0.372, 9.697], [4.801, 10.365, 12.674], [0.954, 9.451, 9.241], [5.544, 8.968, 13.036], [0.987, 2.714, 5.486], [4.634, 3.689, 10.443], [1.383, 4.032, 7.637], [1.86, 5.415, 5.474], [4.829, 0.07, 7.762], [1.199, 3.026, 10.098], [0.193, 10.53, 10.129], [2.594, 0.757, 6.559], [7.766, 3.491, 6.554], [6.916, 1.342, 12.806], [0.278, 0.039, 5.678], [2.464, 6.873, 5.944], [5.187, 7.961, 11.828], [0.528, 1.597, 7.867], [0.182, 7.006, 10.856], [1.073, 1.298, 6.337], [2.481, 3.006, 18.567], [0.526, 10.175, 15.534], [9.419, 5.044, 18.884], [2.62, 8.606, 22.649], [1.15, 8.608, 21.255], [2.668, 0.01, 18.878], [9.121, 8.617, 21.048], [2.622, 1.604, 22.648], [8.852, 8.438, 18.95], [10.178, 3.24, 19.448], [7.805, 10.19, 18.982], [1.474, 10.357, 23.069], [10.365, 1.474, 17.514], [2.621, 5.102, 22.646], [10.538, 3.355, 21.533], [10.327, 10.327, 19.4], [7.875, 5.107, 22.633], [3.919, 6.854, 23.018], [5.284, 6.856, 21.543], [3.954, 1.616, 18.874], [3.918, 10.355, 23.024], [6.386, 4.946, 16.628], [2.547, 6.978, 19.11], [5.152, 10.406, 19.42], [9.121, 1.606, 21.051], [7.696, 3.978, 18.738], [1.153, 5.104, 21.25], [5.282, 10.356, 21.545], [6.002, 5.187, 18.633], [1.956, 0.773, 13.586], [5.037, 1.475, 17.242], [5.219, 6.868, 19.478], [3.867, 8.61, 21.063], [2.167, 1.343, 16.406], [10.277, 6.913, 19.395], [5.012, 3.487, 19.455], [5.207, 8.763, 17.427], [6.396, 8.607, 21.249], [5.285, 3.355, 21.542], [2.937, 4.988, 19.138], [1.063, 5.098, 18.167], [6.399, 1.604, 21.256], [4.149, 5.227, 17.689], [10.54, 6.856, 21.531], [3.809, 8.629, 18.836], [9.172, 6.859, 23.001], [6.728, 10.354, 23.067], [7.874, 8.607, 22.634], [9.124, 5.108, 21.048], [1.107, 7.111, 17.49], [1.474, 3.356, 23.069], [9.17, 10.359, 23.011], [3.87, 1.603, 21.062], [8.331, 6.646, 14.674], [1.088, 10.291, 17.6], [10.2, 8.61, 17.472], [7.876, 1.605, 22.639], [10.536, 10.359, 21.536], [3.919, 3.351, 23.018], [6.364, -0.05, 17.539], [9.029, 1.455, 18.939], [6.399, 5.107, 21.248], [6.729, 3.359, 23.064], [1.477, 6.853, 23.064], [7.868, 6.705, 18.435], [9.169, 3.358, 23.004], [1.048, 3.188, 17.069], [3.87, 5.102, 21.062], [7.767, 3.536, 16.498], [1.152, 1.607, 21.254], [6.73, 6.858, 23.062], [7.74, 1.661, 17.28], [9.311, 0.115, 13.114], [7.133, 5.067, 13.236], [4.073, 3.641, 15.883], [7.555, 9.441, 16.23], [9.598, 4.264, 16.897], [6.529, 7.356, 15.934], [10.726, 2.266, 14.963], [6.107, 9.361, 9.721], [1.848, 4.186, 15.658], [3.617, 6.736, 13.172], [2.37, 8.64, 17.267], [8.171, 3.557, 14.642], [9.799, 8.313, 14.434], [10.324, 4.725, 14.457], [8.886, 0.903, 15.345], [0.516, 1.266, 11.957]]}, "run_times": ["melt and quench of 2 cells with the learned potential PET-MAD, 64 runs (160 atoms): 2,275 to 6,032 s each on 4 vCPUs (AMD EPYC, Intel Xeon).", "r²SCAN relaxation, 125 runs (160 atoms): 146 to 963 s each on 16 vCPUs (AMD EPYC, Intel Xeon).", "HSE06 single point, 4 runs (160 atoms): 442 to 851 s each on 16 vCPUs (AMD EPYC, Intel Xeon)."]}